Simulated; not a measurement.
{"formula": "La6US12", "space_group": "R-3", "property": "band gap", "method": {"name": "HSE06, without phonons or spin–orbit coupling, but for the values that name the coupling", "program": "dft", "known_error": "In our three tests on gaps that end in an empty f level, HSE06 without spin–orbit coupling lay 0 to 1.1 eV above the measured optical gap."}, "notes": ["HSE06's band edges were sought on its k-mesh, at points where the ground state's bands lie at or near their edges, and where its own levels pointed to a narrower gap. So a place that symmetry doesn't fix is usually taken from those bands, and is only rough.", "The change that spin–orbit coupling makes to the gap is from HSE06 made self-consistent with it.", "Coordinates of k are in the reciprocal axes of the conventional cell."], "values": {"band_gap_eV": 2.06, "gap_type": "indirect, but nearly direct", "valence_top_at": "near k = (0.08, 0.38, 0.27)", "conduction_bottom_at": "zone-boundary point k = (0, 1, 0.5)", "least_direct_gap_eV": 2.08, "least_direct_gap_at": "near k = (0.08, 0.38, 0.27)", "band_gap_with_spin_orbit_eV": 1.78, "gap_type_with_spin_orbit": "indirect", "least_direct_gap_with_spin_orbit_eV": 1.83}, "structure": {"cell": {"a": 12.327, "c": 11.819}, "sites": [["La", "18f", 0.0466, 0.266, 0.6384], ["U", "3a", 0, 0, 0], ["S", "18f", 0.0338, 0.2212, 0.3985], ["S", "18f", 0.0531, 0.1958, 0.8847]], "relaxed_in": "r²SCAN+rVV10", "starting_structure": "a calculated one from the Alexandria database"}, "ground_state": {"method": "r²SCAN+rVV10", "program": "dft", "energy_above_hull_meV_per_atom": 77, "band_gap_eV": 0.93, "band_gap_with_spin_orbit_eV": 0.78, "magnetic_order": "none"}, "run_times": {"this_property": ["HSE06 single point with band energies (19 atoms, 54 k-points, bands at 3 k-points): 3.2 min on 32 vCPUs (Intel Xeon).", "HSE06 single point with band energies (19 atoms, 2×2×2 k-mesh, bands at 1 k-point): 69 s on 16 vCPUs (Intel Xeon).", "HSE06+SOC single point with band energies (19 atoms, 2×2×2 k-mesh, bands at 1 k-point): 7.0 min on 32 vCPUs (Intel Xeon).", "Together these used 5.8 vCPU-hours."]}}